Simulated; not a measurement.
{"formula": "YCl", "space_group": "R-3m", "property": "orbital make-up of the electronic states", "method": {"name": "r²SCAN+rVV10, with Löwdin's projections of the states", "program": "our DFT code", "known_error": "In our tests on 61 crystals, our DFT code and VASP agreed within 0.05 eV on a centre and 1 point on a share nine times in ten, but another choice of orbitals often changes a share by 10 to 60% of itself, and typically moves a centre by 0.1 eV, or by 0.3 for an early metal's d and 0.7 for a metal's p."}, "notes": ["Our DFT code projects the states on free atoms' orbitals, made orthogonal by Löwdin's method, and our own script averages over energy, so counts and shares are approximate.", "A shell's centre is the mean energy of the middle 80% of its filled states, over all its element's atoms, and its marks are the means around their 10% and 90% points. Its count includes its share of the bonds, so a formally empty shell has one too.", "Energies are from the valence-band top, and states are counted down to −17 eV. A shell may have gaps between its marks, so its centre is a mean and needn't be a level. Weight in a distant band can pull a mark far out, and the centre too.", "The shares of the highest filled and the lowest empty state are means over any states that are degenerate with them. Those within 0.3 eV can differ, since a flatter band nearby can outweigh that state.", "The rest of the states lies in shells that aren't named, such as most elements' outer s, or in no orbital, as between the atoms. Most metals' empty p shells aren't projected on, so their neighbours' counts and shares take in part of that weight.", "The d shell of Y is wide enough to take in part of the neighbours' states, so its weight in the filled states can be too high.", "The remaining notes are on the crystal's structure and ground state.", "r²SCAN+rVV10 can choose the wrong magnetic order, or give one to a crystal that really has none."], "structure": {"cell": {"a": 3.7, "c": 27.837}, "sites": [["Y", "6c", 0, 0, 0.2168], ["Cl", "6c", 0, 0, 0.3873]], "relaxed_in": "r²SCAN+rVV10", "starting_structure": "a calculated one from the Materials Project"}, "values": {"filled_shells": {"Y 4d": {"electrons_per_atom": 1.8, "centre_eV": -1.81, "lower_mark_eV": -5.6, "upper_mark_eV": -0.2}, "Cl 3p": {"electrons_per_atom": 5.4, "centre_eV": -5.33, "lower_mark_eV": -6.2, "upper_mark_eV": -4.6}}, "shares_within_0.3_eV_of_the_valence_band_top_percent": {"Y 4d": 79, "Cl 3p": 8, "the rest": 13}, "shares_within_0.3_eV_of_the_conduction_band_bottom_percent": {"Y 4d": 82, "Cl 3p": 4, "the rest": 14}, "shares_of_the_highest_filled_state_percent": {"Y 4d": 67, "Cl 3p": 19, "the rest": 14}, "shares_of_the_lowest_empty_state_percent": {"Y 4d": 74, "Cl 3p": 7, "the rest": 19}}, "ground_state": {"method": "r²SCAN+rVV10", "program": "our DFT code", "energy_above_hull_meV_per_atom": 40, "magnetic_order": "antiferromagnetic"}, "notes_on_the_results": {"notes": ["The remaining notes are on the crystal's structure and ground state.", "Each spin is spread over several atoms or lies between them. The spin density's absolute value adds up to 0.71 μB per formula unit, and the moments within atomic spheres, without their signs, to 0.16. The state that counts as parallel spins has a net moment of 0.86 μB per formula unit."]}, "run_times": {"this_property": ["Our DFT code, r²SCAN+rVV10 single point with density of states (4 atoms, 9×9×9 k-mesh, 17×17×17 k-mesh for the density of states, spin-polarised): 4.3 min on 4 vCPUs (Intel Xeon)."]}}